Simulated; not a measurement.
{"fragment": "Ni(CO)2", "formula": "NiC2O2", "face": "NiAl(110)", "about": "Part of a network of reactions for the thermal atomic layer deposition of NiAl on itself. The slab was cut from the crystal at rev-vdW-DF2's lattice (a = 2.881 Å), and is 6.2 Å thick, with its lowest 50% of atoms held and Al and Ni outermost. In rev-vdW-DF2 it had the lowest surface energy of 8 endings of 5 low-index faces that aren't polar, each in its smallest cell, at chemical potentials midway between those of the film's equilibria with its two neighbouring solids. In rev-vdW-DF2's tests of this slab with Cl, CO and an adatom, a finer k-mesh than the energies' moved an energy of adsorption by up to 0.02 eV (1.2%), a wider cell (where the site was the same) by 0.01 eV (1.1%), and more held layers by 0.04 eV (2.9%), where the percentages are of those energies' mean size.", "method": "Plane-wave PAW DFT. rev-vdW-DF2 made the structures and vibrations, from starts that learned potentials proposed, and r²SCAN+rVV10, optB88-vdW and RPBE are single points on those structures. optB88-vdW is close kin to rev-vdW-DF2, so their agreement shows little, and RPBE has no dispersion, so it binds large fragments too weakly. A star marks what is adsorbed. Each fragment is alone in its cell on a clean face, where a film that grows is crowded and rough. Energies are electronic, with no zero-point energy unless they say so. The slab is Al32Ni32, with its lowest 32 atoms held, in a cell of 0.94 nm² by 22.5 Å, with a dipole correction. Its k-mesh is 2×2 shifted for structures and 3×3 for energies, which are extrapolated from a Gaussian smearing of 0.2 eV. Each energy had a search for lower electronic states. rev-vdW-DF2's also tested for a magnet, and the other methods have spin only where it found one. Free molecules and solids were relaxed in rev-vdW-DF2 too, in cells and meshes of their own, and each method has one cutoff for them and the slab. Atoms count as bonded within 1.22 times the sum of their covalent radii plus 0.1 Å, and hollows of different stacking aren't told apart. Wavenumbers are with the slab held still, so by the reduced mass the stretch of a bond to one of its atoms is too low, by up to about half where that atom is much the lighter.", "search": "The learned potential PET-MAD relaxed 112 starts, which were made by docking it at random sites. It then tried 96 changes to the lowest. Another learned potential relaxed 144 more starts. DFT relaxed 5 of the proposed structures.", "known_errors": ["Against 9 binding energies of H, O and small molecules on Ru, Rh and Ir, derived from measurements, the mean absolute error was 0.33 eV (29% of the mean size) in rev-vdW-DF2, 0.49 (43%) in r²SCAN+rVV10, 0.33 (29%) in optB88-vdW and 0.29 (25%) in RPBE. In rev-vdW-DF2, all of them were too strong. RPBE's error is mostly that of NH₃ and two alkanes, which it binds too weakly or not at all. In rev-vdW-DF2, 7 differences between them of over 0.2 eV (0.61 on average) were 25% off, and 100% had the right sign. So rev-vdW-DF2 missed our pass mark (0.2 eV and 25%, with differences under 50% off and 85% right in sign). Trends between faces are barely tested. No measured case had a halogen, a precursor or a large ligand, or was on Mo or a compound.", "In all 26 whole reactions that were checked against tabulated enthalpies (of metal halides, carbonyls and RuO₄), all four methods put the way from the gaseous precursor to the film too far uphill, by a mean 1.6 to 1.9 eV a molecule (47% to 57% of the mean size). Their spread doesn't show this error, and how it's shared among the steps is unknown.", "A random 75 early fragments were searched again, about three times as hard and from another seed. In rev-vdW-DF2 that found a state over 0.1 eV lower (3% of a mean formation energy) in 6 of them, by at most 0.8 eV. The larger ones among them had had about 50 to 65 starts on PET-MAD, where later ones have 112."], "first_starts_that_became_something_else_on_PET-MAD": {"Ni(CO)* + CO*": 1}, "formation_energy_eV": {"reaction": "Ni(solid) + 2 CH4(g) + 2 H2O(g) → Ni(CO)2* + 6 H2(g)", "rev-vdW-DF2": 3.05, "r²SCAN+rVV10": 3.57, "optB88-vdW": 2.86, "RPBE": 3.62, "range": "0.76 eV, 23% of their mean size (0.71 eV without RPBE)", "signs": "agree"}, "in_rev-vdW-DF2": {"bonded": "Ni to 2 Al and 2 Ni; C to 1 Ni", "bonds_to_the_slab_Å": {"Ni1–Ni(s)": [2.33, 2.41], "Ni1–Al(s)": [2.55, 2.55], "C2–Ni(s)": [1.96]}, "own_bonds_Å": {"Ni1–C2": 1.85, "C2–O3": 1.17, "Ni1–C4": 1.77, "C4–O5": 1.15}, "bader_charge_e": -0.64, "bader_charges_e": {"Ni1": -0.13, "C2": 0.76, "O3": -1.09, "C4": 0.92, "O5": -1.1}, "work_function_eV": {"clean": 4.89, "with_it": 5.33}, "d_band_centre_of_the_bonded_atoms_when_clean_eV": -1.53, "largest_move_of_a_slab_atom_Å": 0.39, "wavenumbers_cm-1": "29 46 50 117 119 157 203 294 363 384 439 450 505 1851 2018", "poses_and_their_eV_above_it_on_the_structures_mesh": [["Ni to 2 Al and 2 Ni; C to 1 Ni", 0.0], ["Ni to 2 Al and 2 Ni", 0.07], ["Ni to 2 Al and 2 Ni", 0.26]], "structure_Å": "Ni1 0.00 0.00 1.60; C2 -1.04 -1.46 2.04; O3 -1.48 -2.09 2.93; C4 0.61 0.86 3.01; O5 1.03 1.45 3.92; Al(s) -1.64 1.14 0.03; Al(s) 1.62 -1.17 0.03; Ni(s) 0.94 1.33 -0.18; Ni(s) -1.02 -1.44 0.09"}, "run_times": ["a search for a fragment's poses with the learned potential PET-MAD (69 atoms): 1,057 s on 16 vCPUs (AMD EPYC).", "relaxations with a learned potential, and not DFT (69 atoms): 33 s on one shared H100.", "rev-vdW-DF2 relaxation of a slab, 6 runs (64 to 69 atoms): 23 to 182 s each on 16 vCPUs (AMD EPYC).", "rev-vdW-DF2 single point on a slab, with a search for lower electronic states, 4 runs (64 to 69 atoms): 11 to 226 s each on 16 vCPUs (AMD EPYC).", "r²SCAN+rVV10 single point on a slab, with a search for lower electronic states, 2 runs (64 to 69 atoms): 71 to 122 s each on 16 vCPUs (AMD EPYC).", "optB88-vdW single point on a slab, with a search for lower electronic states, 2 runs (64 to 69 atoms): 18 to 59 s each on 16 vCPUs (AMD EPYC).", "RPBE single point on a slab, with a search for lower electronic states, 2 runs (64 to 69 atoms): 17 to 32 s each on 16 vCPUs (AMD EPYC).", "rev-vdW-DF2 force constants of an adsorbate by finite differences in the DFT code (69 atoms): 368 s on 16 vCPUs (AMD EPYC)."]}